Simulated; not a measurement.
{"formula": "V5Pt4Ga", "space_group": "P4/mmm", "property": "plasma frequency and Fermi velocity", "method": {"name": "r²SCAN", "program": "The DFT code and BoltzTraP2 26.3.1", "known_error": "In our tests on 28 metals, its plasma frequencies missed the measured ones by 13% in the median and were mostly too high, most of all in the magnets Fe and FeSn, at 1.7 and 2.6 times the measured."}, "notes": ["BoltzTraP2 interpolated the bands from 513 irreducible k-points. The sums over the Fermi surface are at 300 K, without spin–orbit coupling. The plasma frequency is Drude's, unscreened. All electrons are taken to have one mean free path λ, which isn't calculated. Correlations that make electrons heavier are left out.", "These are the figures of the magnetic order that is given, and can change much with that order.", "The remaining notes are on the crystal's structure and ground state.", "r²SCAN can give a metal moments that are too large, or that the real one lacks, and can choose the wrong order.", "r²SCAN's large moments on V made several metals' volumes over 5% too large in our tests."], "values": {"plasma_frequency_eV": 3.22, "rms_fermi_velocity_1e5_m_per_s": 3.12, "resistivity_times_mean_free_path_1e-16_ohm_m2": 16.1, "lowest_plasma_frequency_eV": 1.95, "highest_plasma_frequency_eV": 3.69, "resistivity_times_mean_free_path_along_best_axis_1e-16_ohm_m2": 12.3, "resistivity_times_mean_free_path_along_worst_axis_1e-16_ohm_m2": 42.4}, "structure": {"cell": {"a": 2.711, "c": 19.384}, "sites": [["V", "1a", 0, 0, 0], ["V", "2g", 0, 0, 0.2], ["V", "2g", 0, 0, 0.4001], ["Pt", "2h", 0.5, 0.5, 0.0999], ["Pt", "2h", 0.5, 0.5, 0.2981], ["Ga", "1d", 0.5, 0.5, 0.5]], "relaxed_in": "r²SCAN", "starting_structure": "a calculated one from the Alexandria database"}, "ground_state": {"method": "r²SCAN", "program": "dft", "energy_above_hull_meV_per_atom": 39, "magnetic_order": "antiferromagnetic"}, "notes_on_the_results": {"notes": ["The plasma frequency is 3.69 eV in the ab plane and 1.95 along c, with a root mean square of 3.22. On their own k-mesh, these sums have 0.58 states per eV and atom at the Fermi level.", "The resistivity times λ is 12.3 × 10⁻¹⁶ Ω m² in the ab plane and 42.4 along c, with a harmonic mean of 16.1."]}, "run_times": {"this_property": ["r²SCAN single point with band energies, 8 runs (20 atoms, 324 k-points, spin-polarised): from 33 s (bands at 40 k-points) to 2.1 min (bands at 320 k-points) on 16 vCPUs (AMD EPYC), summing to 11 min.", "BoltzTraP2, band interpolation and Boltzmann transport, 4 runs (20 atoms, 26 bands): from 5 s (40 irreducible k-points) to 8 s (513 irreducible k-points) on 4 vCPUs (AMD EPYC), summing to 24 s.", "Together these used 2.9 vCPU-hours."]}}